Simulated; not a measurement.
{"formula": "SiC", "space_group": "P3m1", "property": "lattice thermal conductivity", "of": {"temperature_K": 300}, "method": {"name": "the phonons' Boltzmann equation with three-phonon, four-phonon and isotope scattering, and wave-like tunnelling between branches, on forces from r²SCAN", "program": "Our DFT code, phono3py 4.13 and FourPhonon 1.3, with our own scripts for the force constants", "known_error": "In our test of r²SCAN near 300 K on 44 crystals that are bonded in three dimensions, it lay typically 13% above single crystals' measured values and 50% above polycrystals', and one in ten was off by a factor of 2."}, "notes": ["The conductivity is a mean over directions, for the perfect lattice as it is at 0 K, whether or not that survives to this temperature.", "The force constants were fitted to the forces in 142 randomly displaced supercells, with Born charges found by perturbation theory in our DFT code with r²SCAN.", "The strongest bonds set the cubic forces' share, which says little of a loosely held atom.", "The carriers' medians are weighted by the heat that each mode carries, and that of the free path needn't be the product of the other two. These medians follow whichever modes still carry the heat, so more scattering can raise them.", "Branches are counted from the lowest at each wavevector.", "The phonons' mesh has 867 wavevectors, and a listed mode's share of the heat is that of all its equivalent wavevectors together. The modes nearest Γ also stand for the longer waves that the mesh misses, so their shares, and those of the lowest frequencies, depend on the mesh.", "The grains' walls are taken to scatter every phonon.", "Wavevectors q are in the reciprocal axes of the conventional cell.", "The remaining notes are on the crystal's structure and ground state.", "The gap in r²SCAN is typically 20 to 30% too narrow, by our tests."], "caution": "The crystal's structure or ground state is in some doubt; see the notes after the results.", "values": {"conductivity_W_per_m_K": 400, "conductivity_by_axis_W_per_m_K": {"a": 430, "b": 430, "c": 350}, "isotopically_pure_conductivity_W_per_m_K": 450, "conductivity_in_100_nm_grains_W_per_m_K": 93, "lattice_thermal_diffusivity_mm2_per_s": 190, "isochoric_heat_capacity_MJ_per_m3_K": 2.14, "heat_carriers": {"median_free_path_nm": 720, "median_speed_km_per_s": 7.0, "median_lifetime_ps": 87, "percent_of_heat_capacity_that_carries_half_the_heat": 1.9}, "frequency_below_which_heat_is_carried_cm-1": {"50%": 179, "90%": 361}, "percent_of_heat_by_frequency_cm-1": {"0 to 100": 22, "100 to 150": 18, "150 to 200": 17, "200 to 250": 9, "250 to 300": 13, "300 to 350": 9, "350 to 400": 5, "400 to 450": 3, "over 450": 4}, "percent_of_heat_by_branch": {"1": 26, "2": 20, "3": 14, "4": 10, "5": 8, "6": 3, "7 to 30": 19}, "modes_that_carry_the_most_heat": [{"branch": 2, "at": "q = (1/17, 0, 0)", "equivalent_wavevectors": 6, "frequency_cm-1": 59, "speed_km_per_s": 8.0, "lifetime_ps": 810, "percent_of_heat": 5.6}, {"branch": 1, "at": "q = (1/17, 0, 0)", "equivalent_wavevectors": 6, "frequency_cm-1": 53, "speed_km_per_s": 7.2, "lifetime_ps": 840, "percent_of_heat": 4.9}, {"branch": 4, "at": "q = (1/17, 0, 1/3)", "equivalent_wavevectors": 6, "frequency_cm-1": 136, "speed_km_per_s": 12, "lifetime_ps": 210, "percent_of_heat": 3.3}, {"branch": 1, "at": "q = (0, 1/17, 1/3)", "equivalent_wavevectors": 6, "frequency_cm-1": 78, "speed_km_per_s": 6.8, "lifetime_ps": 520, "percent_of_heat": 2.8}, {"branch": 3, "at": "q = (1/17, 0, 0)", "equivalent_wavevectors": 6, "frequency_cm-1": 95, "speed_km_per_s": 13, "lifetime_ps": 140, "percent_of_heat": 2.4}, {"branch": 5, "at": "q = (1/17, 1/17, 1/3)", "equivalent_wavevectors": 12, "frequency_cm-1": 187, "speed_km_per_s": 12, "lifetime_ps": 88, "percent_of_heat": 1.9}, {"branch": 1, "at": "q = (0, 0, 1/3)", "equivalent_wavevectors": 2, "frequency_cm-1": 64, "speed_km_per_s": 7.0, "lifetime_ps": 720, "percent_of_heat": 1.9}, {"branch": 2, "at": "q = (0, 0, 1/3)", "equivalent_wavevectors": 2, "frequency_cm-1": 64, "speed_km_per_s": 7.0, "lifetime_ps": 720, "percent_of_heat": 1.9}], "heat_capacity_weighted_anharmonic_linewidth_percent_of_frequency": 0.13, "cubic_forces_at_classical_thermal_displacements_percent_of_harmonic": 10, "four_phonon_percent_of_heat_carrying_phonons_scattering": 1, "tunnelling_percent_of_conductivity": 0}, "measured": ["Measured on SiC (phase not stated): thermal conductivity 5 W/(cm K).", "Measured on SiC (hexagonal α, P63mc): thermal conductivity 490 W/(m K) (single crystal, in the basal plane, 298 K).", "Measured on SiC (4H, P63mc): thermal conductivity 345 W/(m K) (single crystal, along c, 300 K, semi-insulating).", "Measured on SiC (hexagonal (4H/6H)): thermal conductivity 500 W/(m K).", "Measured on SiC (6H, P63mc): thermal conductivity 4.9 W/(cm K) (in the basal plane, 298 K)."], "structure": {"cell": {"a": 3.078, "c": 12.593}, "sites": [["Si", "1a", 0, 0, 0], ["Si", "1a", 0, 0, 0.4005], ["Si", "1b", "1/3", "2/3", 0.2001], ["Si", "1b", "1/3", "2/3", 0.6005], ["Si", "1c", "2/3", "1/3", 0.8003], ["C", "1a", 0, 0, 0.15], ["C", "1a", 0, 0, 0.5509], ["C", "1b", "1/3", "2/3", 0.3505], ["C", "1b", "1/3", "2/3", 0.7505], ["C", "1c", "2/3", "1/3", 0.9503]], "relaxed_in": "r²SCAN", "starting_structure": "a calculated one from the Materials Project"}, "ground_state": {"method": "r²SCAN", "program": "our DFT code", "energy_above_hull_meV_per_atom": 0, "magnetic_order": "none"}, "notes_on_the_results": {"notes": ["The conductivity would be 1% higher without four-phonon scattering, and 4% lower in the relaxation-time approximation.", "Our own correction for the longest sound waves, which phono3py's mesh samples poorly, gives 12% of the conductivity.", "A separate calculation of its harmonic spectrum, by frozen waves, found no imaginary mode at its own wavevectors.", "The remaining notes are on the crystal's structure and ground state.", "Another structure of this formula is level with the crystal within the error of its estimate. The estimate rests on a stored DFT result in VASP's r²SCAN, shifted by a fit to the scale of our DFT code's r²SCAN. Only the shift depends on a structure that a learned potential relaxed."]}, "run_times": {"this_property": ["Drawing of randomly displaced supercells: 2 s on 4 vCPUs (AMD EPYC).", "Our DFT code, r²SCAN single point, 110 runs: from 4 s (40 atoms, 18 k-points) to 11 s (50 atoms, 24 k-points) on 16 vCPUs, summing to 13 min.", "Our DFT code, r²SCAN single point, 36 runs (30 atoms): from 5 s (18 k-points) to 10 s (24 k-points) on 4 vCPUs (AMD EPYC), summing to 4.6 min.", "Our DFT code, r²SCAN DFPT permittivity and Born charges with their ground state (10 atoms, 144 k-points, 144-point k-mesh for the density and further k-points of its own for the field's response): 10 s on 16 vCPUs (AMD EPYC).", "phono3py and FourPhonon, phonon Boltzmann transport with three-phonon scattering and randomly sampled four-phonon processes, after a fit of force constants to given forces (10 atoms, 867 three-phonon q-points): 3.0 min on 16 vCPUs (Intel Xeon).", "Together these used 4.6 vCPU-hours."]}}